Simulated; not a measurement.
{"formula": "CsAg2BiCl6", "space_group": "R3", "property": "refractive index and optical absorption", "method": {"name": "r²SCAN with spin–orbit coupling, by independent particles, with the shift that would give HSE06's gap without the coupling, and without excitons, local fields or phonons", "program": "dft", "known_error": "In our tests it missed 15 measured gaps of compounds of Tl, Pb or Bi by 0.4 eV on average, mostly too low, and eight refractive indices were 4% too high."}, "notes": ["Each transition is smeared by 0.1 eV, which limits how well an onset is placed.", "The remaining notes are on the crystal's structure and ground state.", "r²SCAN+rVV10 puts Cu's and Ag's filled d levels too high, so such a compound's gap is typically 1 to 2 eV too narrow, and can close.", "With spin–orbit coupling a gap in r²SCAN+rVV10 is usually too narrow, so it needn't be nearer the real one than the gap without."], "structure": {"cell": {"a": 7.134, "c": 19.278}, "sites": [["Cs", "3a", 0, 0, 0], ["Ag", "3a", 0, 0, 0.2116], ["Ag", "3a", 0, 0, 0.7407], ["Bi", "3a", 0, 0, 0.5455], ["Cl", "9b", 0.0082, 0.3263, 0.8097], ["Cl", "9b", 0.1351, 0.7926, 0.3033]], "relaxed_in": "r²SCAN+rVV10", "starting_structure": "a calculated one from the Alexandria database"}, "values": {"refractive_index_at_long_wavelengths": 1.97, "electronic_permittivity": 3.89, "refractive_index_at_589_nm": 2.05, "refractive_index_at_589_nm_by_polarisation": {"across c": 2.06, "along c": 2.04}, "birefringence_at_long_wavelengths": 0.01, "birefringence_at_589_nm": 0.015, "abbe_number": 13, "onset_of_direct_absorption_at_1_per_μm_eV": 2.98, "onset_above_band_gap_eV": 0.03, "onset_of_direct_absorption_at_10_per_μm_eV": 3.75, "direct_absorption_at_589_nm_per_μm": 0, "efficiency_of_an_ideal_solar_cell_0.5_μm_thick_by_direct_absorption_percent": 4.7}, "ground_state": {"method": "r²SCAN+rVV10", "program": "dft", "energy_above_hull_meV_per_atom": 42, "magnetic_order": "none"}, "notes_on_the_results": {"notes": ["Every transition is moved up by 0.94 eV, which without the coupling would make the least direct gap 3.86 eV, as in HSE06. The coupling narrows r²SCAN's least direct gap by 0.90 eV, to 2.02 eV, which the shift makes 2.96 eV. It narrows r²SCAN's band gap by 0.88 eV, and the same change turns the 3.83 eV in HSE06 into 2.95 eV.", "The polarisations' onsets lie close together: their spread, from where one reaches 1 per μm to where all do, is 0.02 eV.", "Up to 10 eV, the mean ε₂, smoothed by 0.1 eV, has peaks of 1.8 at 3.9 eV, 3.6 at 5.8 eV and 3.6 at 7.6 eV.", "Sunlight (AM1.5G) offers 2.1 mA/cm² above the band gap of 2.95 eV, of which a film 500 nm thick on a mirror, with no reflection at its front, absorbs 1.9. With only the radiative loss of a perfect absorber with that gap, a film's efficiency would be 4.7%.", "Without the coupling, by the same functional and shift, absorption would reach 1 per μm at 4.04 eV, which is 0.21 eV above its band gap of 3.83 eV; the spread between polarisations would be 0.12 eV; the index at 589 nm would be 1.99; the Abbe number would be 22.3; a film's efficiency would be 0.0%."]}, "run_times": {"this_property": ["r²SCAN single point, 2 runs (10 atoms): 12 s (50 k-points) and 24 s (162 k-points) on 4 vCPUs (Intel Xeon).", "r²SCAN single point with band energies, 3 runs (10 atoms, 50 k-points): from 7 s (bands at 7 k-points) to 30 s (bands at 41 k-points) on 4 vCPUs, summing to 55 s.", "HSE06 single point with band energies (10 atoms, 50 k-points, bands at 4 k-points): 17 s on 16 vCPUs (AMD EPYC).", "r²SCAN+SOC single point with band energies (10 atoms, 50 k-points, with a search for the band edges over many further k-points): 6 s on 16 vCPUs (AMD EPYC).", "r²SCAN+SOC single point with independent-particle optics (10 atoms, 4×4×4 k-mesh, 12×12×12 k-mesh for the optics, 206 bands): 3.2 min on 16 vCPUs (AMD EPYC).", "r²SCAN single point with independent-particle optics (10 atoms, 4×4×4 k-mesh, 12×12×12 k-mesh for the optics, 103 bands): 63 s on 16 vCPUs (AMD EPYC).", "r²SCAN single point with independent-particle optics (10 atoms, 4×4×4 k-mesh, 103 bands, k·p interpolation between the k-points): 62 s on 4 vCPUs (Intel Xeon).", "Together these used 85 vCPU-minutes."]}}